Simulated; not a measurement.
{"formula": "Ba2BiAmO6", "space_group": "C2/m", "property": "band gap", "method": {"name": "HSE06, without phonons or spin–orbit coupling", "program": "our DFT code", "known_error": "We have no test on such magnets, and in our tests on four magnetic dioxides of actinides HSE06 missed the measured gap by 0.3 eV on average."}, "notes": ["Whether the gap is direct is judged in the zone of the magnetic cell, which is twice as large as the crystal's primitive cell and folds its bands.", "With americium this gap may depend on the code: in our one test, of its diiodide, VASP's was 0.4 eV narrower than our DFT code's.", "Spin–orbit coupling, which is left out, splits a partly filled f shell, and may change this gap markedly.", "The remaining notes are on the crystal's structure and ground state.", "Nearly all the compounds of Am from which the hull is built are copies of like elements' compounds, so a missing competing phase is likelier than usual.", "A partly filled 5f shell has several states in r²SCAN, and a calculation can end in one that is up to 0.1 eV per atom above the lowest, with another gap and another ranking of the magnetic orders. An order of the 5f electrons can distort a crystal far more here than it really does: in our tests it strained a cubic one by 3.5%. In our tests against measurement, r²SCAN bound trivalent americium too weakly, by about 0.8 eV for each Am atom, and tetravalent by 0.4. So it can make americium divalent where it really isn't.", "The ground state's moments on americium are the spins alone, without the orbital moments that spin–orbit coupling brings. In trivalent americium, the usual kind, the orbital moment cancels the spin, so americium may really have no moment.", "r²SCAN puts the filled 5f levels of americium too high and the empty ones too low, so the real gap may be much wider than r²SCAN's, as it was by 1.5 to 2 eV in our tests of three dioxides.", "r²SCAN can choose the wrong magnetic order, or give one to a crystal that really has none."], "values": {"band_gap_eV": 1.45, "gap_type": "indirect", "least_direct_gap_eV": 1.59, "band_gap_with_spin_orbit_eV": null}, "structure": {"cell": {"a": 10.697, "b": 6.17, "c": 6.234, "beta": 125.48}, "sites": [["Ba", "4i", 0.2498, 0, 0.7423], ["Bi", "2a", 0, 0, 0], ["Am", "2d", 0, 0.5, 0.5], ["O", "4i", 0.2593, 0, 0.1848], ["O", "8j", 0.0418, 0.2573, 0.3011]], "relaxed_in": "r²SCAN", "starting_structure": "a guess, made by putting other elements into another crystal's structure, with its cell estimated from like compounds, by learned potentials and a fit to DFT's volumes"}, "ground_state": {"method": "r²SCAN", "program": "our DFT code", "energy_above_hull_meV_per_atom": 0, "band_gap_eV": 0.97, "band_gap_with_spin_orbit_eV": 0.96, "magnetic_order": "antiferromagnetic"}, "notes_on_the_results": {"notes": ["HSE06 with spin–orbit coupling isn't set up here for magnets. The change that the coupling makes in r²SCAN would leave a gap of 1.45 eV, but what it does to this partly filled shell there needn't hold in HSE06.", "The remaining notes are on the crystal's structure and ground state.", "The crystal's relaxation began in space group R-3 with 10 atoms in the primitive cell, and didn't keep that symmetry."]}, "run_times": {"this_property": ["Our DFT code, HSE06 single point with band energies, 2 runs (20 atoms, 24 k-points, bands at 5 k-points, spin-polarised): 6.4 to 7.6 min each on 16 vCPUs (Intel Xeon).", "Our DFT code, PBEsol+U single point, 2 runs (20 atoms, 12 k-points, spin-polarised): 21 to 34 s each on 4 vCPUs (Intel Xeon).", "Our DFT code, PBEsol+U search for the lowest filling of the orbitals (20 atoms, 12 k-points, spin-polarised, light settings): 70 s on 4 vCPUs (Intel Xeon).", "Together these used 3.9 vCPU-hours."]}}